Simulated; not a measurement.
{"formula": "Ca2Ni3ZnAs4", "space_group": "P-4m2", "property": "band gap", "method": {"name": "HSE06, without phonons or spin–orbit coupling", "program": "dft", "known_error": "In our tests HSE06 closed several narrow gaps, of up to 0.3 eV, and an optical one of 0.75 eV. A zero can also be false where the real crystal has a lower symmetry."}, "structure": {"cell": {"a": 4.137, "c": 9.841}, "sites": [["Ca", "2g", 0, 0.5, 0.2587], ["Ni", "1a", 0, 0, 0], ["Ni", "2g", 0, 0.5, 0.6173], ["Zn", "1b", 0.5, 0.5, 0], ["As", "1c", 0.5, 0.5, 0.5], ["As", "1d", 0, 0, 0.5], ["As", "2g", 0, 0.5, 0.8562]], "relaxed_in": "r²SCAN", "starting_structure": "a calculated one from the Alexandria database"}, "values": {"band_gap_eV": 0.0}, "ground_state": {"method": "r²SCAN", "program": "dft", "energy_above_hull_meV_per_atom": 52, "band_gap_eV": 0.0, "magnetic_order": "none"}, "run_times": {"this_property": ["HSE06 single point with band energies (10 atoms, 147 k-points, bands at 9 k-points): 52 s on 16 vCPUs (AMD EPYC)."]}}